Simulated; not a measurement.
{"film": "amorphous Ga–Zn oxide (Ga:Zn = 1:2)", "atoms_in_a_cell": {"Ga": 24, "Zn": 48, "O": 84}, "method": "Plane-wave PAW calculations in our DFT code, on periodic amorphous cells of about 72 metal atoms, which a learned potential quenched and r²SCAN relaxed. The other methods are single points there, and the nuclei are at rest. DD-PBE0 has 1/ε∞ of exact exchange, and HISS is a double range-separated hybrid. DD-RSH-CAM has Thomas and Fermi's range here, counting the d shells, which isn't fitted to ε(q) as the published method's is. In the gaps that share is 0.302 and that range 1.29 Å⁻¹, while for ε∞ DD-PBE0's share is 1.11 over r²SCAN's ε∞ of the cell. The structures are from the one k-point (¼, ¼, ¼), and the levels and masses from a 2×2×2 mesh that includes Γ. Permittivities are by perturbation theory, with the field on a shifted 2×2×2 mesh. The middle of the smooth cutoff is at 540 eV, or 510 in the hybrids and 570 in TASK, and the ageing's trials were at 330.", "film's_making": "The film is modelled by 7 cubic, periodic and stoichiometric cells of 156 atoms, with no surface and no hydrogen of their own. A learned potential cooled each from a melt, at 30 K/ps from 1,900 to 700 K, at no pressure. Most compositions were cooled more slowly, but those like this one then tend to crystallise. 1 more of this film's cells was dropped for beginning to crystallise. r²SCAN relaxed the cells to zero pressure, though a cube keeps a shear stress of about 1 GPa, and aged them: it put a vacancy (neutral, and +2) or a proton at each O, or a hydride beside each metal atom, relaxed, undid that and relaxed again, and kept any form that was over 0.04 eV lower with no O–O or metal–metal bond. A wider search can still find lower ones. A sputtered or ALD film isn't made so, and its structure may differ.", "definitions": "The gap is from the highest filled level to the lowest empty one. The former is a localised tail state, so it isn't a Tauc gap. An edge's zero is the electrostatic potential within 0.5 Å of the O nuclei, less the free atom's, as a mean. It depends on the PAW datasets, so only changes between films in one method mean anything. Those aren't band offsets, since the zero moves with O's neighbours, as a core level does. The mass is the mean of three at the conduction band's minimum, with no carriers. The ions' part is harmonic and at fixed strain, and one soft mode can raise it greatly, so a film's is its cells' median. A metal atom is bonded to each O within 2.65 Å for In, 2.4 for Ga and 2.5 for Zn. The number of atoms that a state is spread over is the inverse of the sum of their shares' squares. Bragg strength is the mean of the three largest |⟨exp(ik·r)⟩|², and crystal-like atoms are counted by Steinhardt's q₆, each for the more ordered of the cations and the anions. A cell that passed 0.35 or 25% was dropped.", "known_errors": "In one cell of InGaZnO₄, Γ alone gave gaps within 0.05 eV (1.1%) of this mesh's in r²SCAN, TASK, HSE06, PBE0, DD-RSH-CAM and G₀W₀, and finer meshes raised r²SCAN's ε∞ by 0.4%. G₀W₀'s gap there, at Γ, was 21% wider from HSE06 than from r²SCAN. Before any ageing, eight cells of InGaZnO₄ that were three times as large had mean gaps at Γ 11 ± 4% narrower in r²SCAN and 7 ± 2% in HSE06 than eight of this size (with standard errors). So the gap isn't converged in size, probably since a larger cell holds a deeper tail state. In r²SCAN those cells were 1.3 ± 0.8% denser, and their mean bonds 0.1 to 0.2% longer. For ten cells drawn at random across the films, r²SCAN in VASP (at 600 eV, with its own PAW datasets) gave gaps at Γ 1.2 to 2.7% narrower than our DFT code's, and pressures of 0.8 to 1.1 GPa, which our DFT code's stiffnesses turn into 0.8 to 1.2% more volume. With harder datasets, at 750 eV and Γ alone, one of them had −0.6 GPa.", "lab_check": "Against measured films, r²SCAN's densities of InGaZnO₄, In₂O₃ and Ga₂O₃ were 2.3% off and the peaks of six bond lengths 0.9% (root mean squares), within our bars of 5 and 2%. Ten measured gaps, of eight compositions from In:Ga:Zn 1:0:1 to Ga₂O₃, were compared with the nearest of ours. On average HSE06's were 21% too narrow, which misses our bar of 15%, r²SCAN's 56%, TASK's 25% and those of G₀W₀ on r²SCAN 6%, while HISS's were 8% too wide, DD-PBE0's 9% and DD-RSH-CAM's 34%. A measured gap is an extrapolated onset, which leaves out the tail states that set these. HSE06's changes with composition were off by 18% of the measured changes (0.14 eV), within our bar of 50%. With no bar set, for InGaZnO₄ and Ga₂O₃ the root of DD-PBE0's ε∞ was 3 to 5% under the refractive index at 620 to 980 nm, and that ε∞ with the ions' part was 1 and 10% over the static permittivity. The masses and edges weren't checked.", "network_in_r²SCAN": {"percent_of_atoms_by_their_number_of_bonds": {"Ga": {"4": 87, "5": 12, "6": 1}, "Zn": {"3": 4, "4": 86, "5": 11}, "O": {"2": 0, "3": 49, "4": 51, "5": 0}}, "bonds'_quartiles_Å": {"Ga–O": [1.832, 1.855, 1.884], "Zn–O": [1.935, 1.98, 2.04]}, "percent_of_linked_polyhedra_that_share": {"a corner": 89, "an edge": 11, "a face": 0}, "radius_of_a_cell's_widest_void_to_the_nuclei_Å": 2.8, "Bragg_strength": 0.21, "percent_of_crystal-like_atoms": 2, "mean_Bader_charges_e": {"Ga": 1.94, "Zn": 1.31, "O": -1.3}}, "edge_states_in_HSE06": {"highest_filled": {"atoms_that_it_is_spread_over": 11, "percent_on": {"Ga": 1, "Zn": 18, "O": 81}}, "lowest_empty": {"atoms_that_it_is_spread_over": 143, "percent_on": {"Ga": 15, "Zn": 38, "O": 47}}}, "warnings_on_these_values": ["permittivities: soft_polar_mode (in 7 of 7 cells)"], "values": {"gap, in eV": {"mean": {"r²SCAN": 1.54, "TASK": 2.59, "HSE06": 2.76, "HISS": 3.67, "DD-PBE0": 3.98, "DD-RSH-CAM": 4.81, "G₀W₀ on r²SCAN": 3.38}, "standard_deviation_over_cells": {"r²SCAN": 0.11, "TASK": 0.11, "HSE06": 0.11, "HISS": 0.11, "DD-PBE0": 0.11, "DD-RSH-CAM": 0.11, "G₀W₀ on r²SCAN": 0.1}}, "valence edge against a reference at the O atoms, in eV": {"mean": {"r²SCAN": -9.98, "TASK": -10.45, "HSE06": -10.86, "HISS": -11.87, "DD-PBE0": -11.66, "DD-RSH-CAM": -12.51}, "standard_deviation_over_cells": {"r²SCAN": 0.1, "TASK": 0.11, "HSE06": 0.1, "HISS": 0.11, "DD-PBE0": 0.1, "DD-RSH-CAM": 0.11}}, "conduction edge against a reference at the O atoms, in eV": {"mean": {"r²SCAN": -8.43, "TASK": -7.86, "HSE06": -8.1, "HISS": -8.2, "DD-PBE0": -7.68, "DD-RSH-CAM": -7.71}, "standard_deviation_over_cells": {"r²SCAN": 0.01, "TASK": 0.02, "HSE06": 0.01, "HISS": 0.01, "DD-PBE0": 0.01, "DD-RSH-CAM": 0.01}}, "electron's effective mass, in m₀": {"mean": {"r²SCAN": 0.263, "TASK": 0.324, "HSE06": 0.294}, "standard_deviation_over_cells": {"r²SCAN": 0.008, "TASK": 0.01, "HSE06": 0.008}}, "optical permittivity ε∞": {"mean": {"r²SCAN": 3.76, "DD-PBE0": 3.31}, "standard_deviation_over_cells": {"r²SCAN": 0.06, "DD-PBE0": 0.06}}, "ions' part of the static permittivity": {"median": {"r²SCAN": 7.3}, "standard_deviation_over_cells": {"r²SCAN": 0.7}}, "density, in g/cm³": {"mean": {"r²SCAN": 5.14}, "standard_deviation_over_cells": {"r²SCAN": 0.09}}, "mean Ga–O bond, in Å": {"mean": {"r²SCAN": 1.869}, "standard_deviation_over_cells": {"r²SCAN": 0.01}}, "mean Zn–O bond, in Å": {"mean": {"r²SCAN": 1.999}, "standard_deviation_over_cells": {"r²SCAN": 0.01}}, "mean number of bonds of Ga": {"mean": {"r²SCAN": 4.14}, "standard_deviation_over_cells": {"r²SCAN": 0.09}}, "mean number of bonds of Zn": {"mean": {"r²SCAN": 4.07}, "standard_deviation_over_cells": {"r²SCAN": 0.08}}, "mean number of bonds of O": {"mean": {"r²SCAN": 3.51}, "standard_deviation_over_cells": {"r²SCAN": 0.04}}}, "ageing_in_r²SCAN": {"trials": 2555, "of_which_lowered_the_cell": 15, "lower_forms_taken": 9, "each_cell's_fall_in_energy_eV": [0.0, 0.06, 0.4, 0.52, 0.0, 0.0, 0.52], "like_trials_afterwards_at_random_sites": 168, "falls_of_over_0.04_eV_in_those": []}, "note_on_the_runs": "A run of the ageing, or of its test, holds dozens to hundreds of relaxations, of which only the longest gives the steps and atoms below. A figure in a warning there is one run's.", "run_times": ["anneals by molecular dynamics, and relaxations with a learned potential, and not DFT, 5 runs (156 atoms): 131 to 1,060 s each on one shared H100.", "r²SCAN relaxation of the atoms and the volume, in our DFT code, 7 runs (156 atoms): 35 to 50 s each on 16 vCPUs (AMD EPYC).", "r²SCAN relaxations that age the cell, in our DFT code, 9 runs (155 to 157 atoms): 185 to 1,213 s each on one H200.", "permittivities by perturbation theory, in r²SCAN and then DD-PBE0, in our DFT code, 7 runs (156 atoms): 137 to 151 s each on one H200.", "single points in r²SCAN, TASK, HSE06, HISS, DD-PBE0, DD-RSH-CAM, with the search for lower states, in our DFT code, 7 runs (156 atoms): 134 to 193 s each on one H200.", "G₀W₀ on r²SCAN, in our DFT code, 7 runs (156 atoms): 31 to 43 s each on one H200.", "effective masses by perturbation theory, in r²SCAN, TASK and HSE06, in our DFT code, 7 runs (156 atoms): 18 to 30 s each on one H200.", "r²SCAN relaxations that test the cell's ageing, in our DFT code, 7 runs (155 atoms): 72 to 89 s each on one H200.", "r²SCAN relaxation of the atoms and the volume, in our DFT code, 4 runs (156 atoms): 9 to 13 s each on one H200."]}